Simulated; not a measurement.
{"formula": "Ni5Cr(PO4)6", "space_group": "R3", "property": "altermagnetism and spin splitting", "method": {"name": "r²SCAN+U (U = 2.4 eV on Ni and 1 eV on Cr)", "program": "dft", "known_error": "Its classing of a given order agreed with a second analysis for all 137 antiferromagnets in our tests, so it is as sure as the calculated order and structure."}, "notes": ["The remaining notes are on the crystal's structure and ground state.", "In our tests on oxides, the gap in r²SCAN with a U missed measured ones by 0.5 eV on average, and was about as often too wide as too narrow.", "r²SCAN+U can choose the wrong magnetic order, or give one to a crystal that really has none."], "structure": {"cell": {"a": 8.473, "c": 20.234}, "sites": [["Ni", "3a", 0, 0, 0], ["Ni", "3a", 0, 0, 0.1401], ["Ni", "3a", 0, 0, 0.2799], ["Ni", "3a", 0, 0, 0.5042], ["Ni", "3a", 0, 0, 0.6425], ["Cr", "3a", 0, 0, 0.7841], ["P", "9b", 0.0032, 0.295, 0.8919], ["P", "9b", 0.0352, 0.6675, 0.0605], ["O", "9b", 0.0062, 0.8061, 0.4542], ["O", "9b", -0.0052, 0.8236, 0.0679], ["O", "9b", 0.0548, 0.2192, 0.9515], ["O", "9b", 0.0442, 0.2005, 0.5726], ["O", "9b", 0.1373, 0.676, 0.9972], ["O", "9b", 0.1515, 0.4754, 0.4961], ["O", "9b", 0.1563, 0.4885, 0.8775], ["O", "9b", 0.1768, 0.6876, 0.3859]], "relaxed_in": "r²SCAN+U (U = 2.4 eV on Ni and 1 eV on Cr)", "starting_structure": "a calculated one from the Materials Project"}, "values": {"is_altermagnet": false, "largest_spin_moment_within_a_sphere_μB": 1.82}, "ground_state": {"method": "r²SCAN+U", "program": "dft", "energy_above_hull_meV_per_atom": 131, "magnetic_order": "antiferromagnetic"}, "notes_on_the_results": {"notes": ["In the calculated order, spins are opposed in all of the Ni4–Ni5 pairs at 2.80 Å and in none of the Ni2–Ni3 pairs at 2.83 Å. An element's sites are numbered as they come in the structure. The real crystal's pattern can be another.", "It isn't an altermagnet, since a translation takes one spin's atoms to the other's, which makes the two spins' bands the same at every k-point. None of the orders that were searched is one."]}}